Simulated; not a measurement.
{"formula": "C28H28Br2N4O10Zn", "space_group": "P-1", "property": "spin–orbit splittings at the band edges", "method": {"name": "r²SCAN with spin–orbit coupling", "program": "dft", "known_error": "In our tests on 11 semiconductors with no atom heavier than tellurium, r²SCAN's split-off energies were typically 5% under the measured ones (in Carrier and Wei, arXiv:cond-mat/0403409), while its gaps are usually too narrow, and its spin splittings have had only one test against measurement (Sakano et al., arXiv:1205.3005)."}, "notes": ["The bands, and so the gap, were made self-consistent with spin–orbit coupling, with no atom moved.", "The crystal has an inversion, which with time reversal keeps every level twofold, so no band's spins are split.", "Coordinates of k are in the reciprocal axes of the conventional cell.", "The remaining notes are on the crystal's structure and ground state.", "In a crystal of molecules, the gap in r²SCAN+rVV10 was typically 35 to 45% narrower than by G₀W₀ in our tests."], "values": {"r²SCAN_gap_without_the_coupling_eV": 2.67, "r²SCAN_gap_with_the_coupling_eV": 2.67, "valence_top_at": "Γ", "conduction_bottom_at": "zone-boundary point k = (0.5, 0.5, 0)", "valence_spin_splitting_meV": 0, "valence_spin_splitting_coefficient_α_eV_Å": 0, "conduction_spin_splitting_meV": 0, "conduction_spin_splitting_coefficient_α_eV_Å": 0}, "structure": {"cell": {"a": 7.928, "b": 10.024, "c": 10.257, "alpha": 65.56, "beta": 74.07, "gamma": 81.4}, "sites": [["N", "2i", 0.0272, 0.5849, 0.7529], ["N", "2i", 0.1592, 0.1423, 0.0136], ["H", "2i", 0.0494, 0.7548, 0.8907], ["H", "2i", 0.0182, 0.4647, 0.6287], ["H", "2i", 0.0685, 0.6882, 0.7104], ["H", "2i", 0.0526, 0.8108, 0.2393], ["H", "2i", 0.1093, 0.1512, 0.4723], ["H", "2i", 0.1564, 0.3854, 0.7536], ["H", "2i", 0.1351, 0.7253, 0.1329], ["H", "2i", 0.2214, 0.5432, 0.591], ["H", "2i", 0.3099, 0.9425, 0.2581], ["H", "2i", 0.3793, 0.0516, 0.9149], ["H", "2i", 0.3906, 0.7894, 0.7636], ["H", "2i", 0.461, 0.4032, 0.0239], ["H", "2i", 0.4138, 0.7854, 0.0802], ["H", "2i", 0.4987, 0.7219, 0.3604], ["Zn", "1a", 0, 0, 0], ["C", "2i", 0.0921, 0.2421, 0.0705], ["C", "2i", 0.1101, 0.4889, 0.6777], ["C", "2i", 0.1189, 0.4506, 0.1387], ["C", "2i", 0.1784, 0.0295, 0.6884], ["C", "2i", 0.1958, 0.3392, 0.0759], ["C", "2i", 0.2493, 0.9919, 0.4508], ["C", "2i", 0.2705, 0.9471, 0.5955], ["C", "2i", 0.3332, 0.134, 0.9608], ["C", "2i", 0.3311, 0.9092, 0.3675], ["C", "2i", 0.3753, 0.8222, 0.6526], ["C", "2i", 0.3761, 0.3305, 0.0203], ["C", "2i", 0.4353, 0.7859, 0.425], ["C", "2i", 0.4462, 0.2256, 0.9627], ["C", "2i", 0.4568, 0.7437, 0.5673], ["O", "2i", 0.0911, 0.1464, 0.6289], ["O", "2i", 0.1307, 0.8194, 0.1426], ["O", "2i", 0.1514, 0.1116, 0.3922], ["O", "2i", 0.1889, 0.978, 0.8209], ["O", "2i", 0.1886, 0.57, 0.091], ["Br", "2i", 0.4023, 0.4266, 0.3515]], "relaxed_in": "r²SCAN+rVV10", "starting_structure": "a measured one from the Crystallography Open Database"}, "ground_state": {"method": "r²SCAN+rVV10", "program": "dft", "energy_above_hull_meV_per_atom": 207, "magnetic_order": "none"}, "notes_on_the_results": {"notes": ["Without the coupling, neither edge is a threefold level that lies clear of the other bands, so no split-off energy is given.", "The remaining notes are on the crystal's structure and ground state.", "Its volume ends 6% smaller than in the measured structure from which it began. The calculation leaves out thermal and zero-point expansion."]}, "run_times": {"this_property": ["r²SCAN single point, 2 runs (73 atoms): 13 s (18 k-points) and 42 s (60 k-points) on 16 vCPUs (Intel Xeon).", "r²SCAN single point with band energies, 3 runs (73 atoms, 18 k-points): from 15 s (bands at 15 k-points) to 41 s (bands at 65 k-points) on 16 vCPUs (Intel Xeon), summing to 95 s.", "r²SCAN+SOC single point with band energies (73 atoms, 18 k-points, with a search for the band edges over many further k-points): 55 s on 16 vCPUs (Intel Xeon).", "Together these used 55 vCPU-minutes."]}}